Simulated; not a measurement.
{"formula": "BaCuScS3", "space_group": "Cmcm", "property": "point defect", "of": {"defect": "Mg on Sc's site"}, "method": {"name": "HSE06 supercell at one k-point, with the atoms held where r²SCAN left them after a search in PBEsol, and corrected for its size", "program": "VASP 6.6.1, with our DFT code for the band gap and the permittivities, and pydefect 0.10.1 for the correction", "known_error": "Only two deep acceptors' levels were checked, which were 0.06 and 0.13 eV deeper than measured."}, "notes": ["Charges from +1 to −1 were calculated, in a supercell of 60 atoms whose images lie 9.8 Å apart. There, at one mean-value k-point, away from Γ, VASP relaxed eight defect structures with PBEsol, and then, with r²SCAN, the best at each charge that the defect held. A relaxation stops, often at its first step in the second functional, once it is predicted to gain under 4 meV more in the first or 8 meV in the second, and that gain is counted. One that runs out of steps may have up to 50 meV left. The size correction (after Kumagai and Oba) uses a static permittivity of 13.6 to 19.8 by axis.", "Only the nearest neighbours are listed, so longer bonds may be left out.", "A shallow level's depth isn't the hybrid's own, since the model takes its mass and permittivity from the study in r²SCAN.", "The remaining notes are on the crystal's structure and ground state.", "r²SCAN puts Cu's and Ag's filled d levels too high, so such a compound's gap is typically 0.6 to 1.1 eV too narrow, and can close."], "structure": {"cell": {"a": 3.894, "b": 13.446, "c": 9.804}, "sites": [["Ba", "4c", 0, 0.256, 0.25], ["Cu", "4c", 0, 0.5329, 0.25], ["Sc", "4a", 0, 0, 0], ["S", "4c", 0, 0.9375, 0.25], ["S", "8f", 0, 0.3732, 0.5544]], "relaxed_in": "r²SCAN", "starting_structure": "a calculated one from the Materials Project"}, "values": {"host_band_gap_eV": 1.77, "stable_charges": [0, -1], "transition_levels": [{"charges": "0/-1", "above_valence_band_eV": 0.03, "below_conduction_band_eV": 1.74, "kind": "shallow acceptor"}]}, "ground_state": {"method": "r²SCAN", "program": "our DFT code", "energy_above_hull_meV_per_atom": 0, "magnetic_order": "none"}, "notes_on_the_results": {"notes": ["VASP then ran HSE06 on two of the defect's structures and on the perfect cell, with the atoms held. Those are the states that were stable in r²SCAN or might become so, and the hybrid hasn't tested any other charge. The valence-band top is the perfect cell's highest level, moved by r²SCAN's step from its k-point to the true top, and the gap of 1.8 eV is HSE06's by our DFT code.", "As the Fermi level rises through the gap, the defect's charge goes from 0 to −1. (0/−1) is shallow: no deeper state of its hole was found, and a hydrogen-like model with a calculated band mass of 0.69 free-electron masses binds it by roughly 0.032 eV. No positive state was found to be stable in the gap.", "Counting from the valence-band top, the study from r²SCAN's energies, in the same gap, has (0/−1) shallow, about 0.032 eV from the valence-band top by a hydrogen-like model.", "At a charge of −1, it has 6 S at 2.58 to 2.70 Å and 4 Cu at 3.21 Å, where Sc had 6 S at 2.59 to 2.64 Å and 4 Cu at 3.16 Å."]}, "run_times": {"this_property": ["Our DFT code, r²SCAN single point (12 atoms, 48 k-points): 8 s on 4 vCPUs (AMD EPYC).", "Our DFT code, HSE06 single point with band energies (12 atoms, 81 k-points, bands at 1 k-point): 2.0 min on 16 vCPUs (AMD EPYC).", "Our DFT code, r²SCAN single point with band energies (12 atoms, 96 k-points, bands at 4 k-points): 14 s on 4 vCPUs (AMD EPYC).", "Our DFT code, r²SCAN DFPT Γ-point phonons, permittivity and Born charges with their ground state (12 atoms, 96 k-points, further k-points of its own for the field's response): 51 s on 16 vCPUs (AMD EPYC).", "pydefect, finite-size charge corrections, 9 runs: 2 to 3 s each on 4 vCPUs, summing to 20 s.", "Its runs, timed or not, include those on the perfect crystal, and the semilocal search for the defect's structures."]}}